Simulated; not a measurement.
{"formula": "Sr3Al2O5Cl2", "space_group": "P2_12_12_1", "property": "orbital make-up of the electronic states", "method": {"name": "r²SCAN, with Löwdin's projections of the states", "program": "our DFT code", "known_error": "In our tests on 61 crystals, our DFT code and VASP agreed within 0.05 eV on a centre and 1 point on a share nine times in ten, but another choice of orbitals often changes a share by 10 to 60% of itself, and typically moves a centre by 0.1 eV, or by 0.3 for an early metal's d and 0.7 for a metal's p."}, "notes": ["Our DFT code projects the states on free atoms' orbitals, made orthogonal by Löwdin's method, and our own script averages over energy, so counts and shares are approximate.", "A shell's centre is the mean energy of the middle 80% of its filled states, over all its element's atoms, and its marks are the means around their 10% and 90% points. Its count includes its share of the bonds, so a formally empty shell has one too.", "What a shell has below the lowest energy that is counted, as in the 2s bands of N, O and F, is left out, so its count can be short.", "Energies are from the valence-band top, and states are counted down to −12 eV. A shell may have gaps between its marks, so its centre is a mean and needn't be a level. Weight in a distant band can pull a mark far out, and the centre too.", "The shares of the highest filled and the lowest empty state are means over any states that are degenerate with them. Those within 0.3 eV can differ, since a flatter band nearby can outweigh that state.", "The empty d shell of Sr is projected on for the shares, and not for the counts.", "The d shell of Sr is wide enough to take in part of the neighbours' states, so its weight in the filled states can be too high.", "The remaining notes are on the crystal's structure and ground state.", "The gap in r²SCAN is typically 20 to 30% too narrow, by our tests."], "caution": "Some of these results are doubtful; see the notes after them.", "values": {"filled_shells": {"Al 3p": {"electrons_per_atom": 0.7, "centre_eV": -2.65, "lower_mark_eV": -4.0, "upper_mark_eV": -1.1}, "O 2p": {"electrons_per_atom": 5.3, "centre_eV": -1.44, "lower_mark_eV": -3.8, "upper_mark_eV": -0.2}, "Cl 3p": {"electrons_per_atom": 5.7, "centre_eV": -1.97, "lower_mark_eV": -2.7, "upper_mark_eV": -0.9}}, "shares_within_0.3_eV_of_the_valence_band_top_percent": {"O 2p": 87, "Cl 3p": 6, "Sr 4d": 4, "the rest": 3}, "shares_within_0.3_eV_of_the_conduction_band_bottom_percent": {"Sr 4d": 5, "O 2p": 2, "Cl 3p": 1, "Al 3p": 1, "the rest": 91}, "shares_of_the_highest_filled_state_percent": {"O 2p": 86, "Cl 3p": 9, "Sr 4d": 2, "the rest": 2}, "shares_of_the_lowest_empty_state_percent": {"Sr 4d": 4, "O 2p": 1, "the rest": 95}}, "structure": {"cell": {"a": 9.423, "b": 9.415, "c": 9.426}, "sites": [["Sr", "4a", -0.0027, 0.2377, 0.4111], ["Sr", "4a", 0.0889, 0.9815, 0.7481], ["Sr", "4a", 0.2369, 0.5888, 0.4888], ["Al", "4a", 0.0984, 0.0929, 0.1004], ["Al", "4a", 0.0956, 0.8988, 0.4064], ["O", "4a", 0.0016, 0.9797, 0.9925], ["O", "4a", 0.0196, 0.4972, 0.9894], ["O", "4a", 0.0161, 0.7361, 0.3569], ["O", "4a", 0.1429, 1.0073, 0.2614], ["O", "4a", 0.2445, 0.8563, 0.5126], ["Cl", "4a", 0.1831, 0.2883, 0.6882], ["Cl", "4a", 0.2047, 0.6764, 0.8008]], "relaxed_in": "r²SCAN", "starting_structure": "a measured one from the Crystallography Open Database"}, "ground_state": {"method": "r²SCAN", "program": "our DFT code", "energy_above_hull_meV_per_atom": 0, "magnetic_order": "none"}, "notes_on_the_results": {"notes": ["The rest of the states lies in shells that aren't named, such as most elements' outer s, or in no orbital, as between the atoms. At the conduction-band bottom it is so large that the named shells are a poor description. Most metals' empty p shells aren't projected on, so their neighbours' counts and shares take in part of that weight."]}, "run_times": {"this_property": ["Our DFT code, r²SCAN single point with density of states, 2 runs (48 atoms, 3×3×3 k-mesh, 6×6×6 k-mesh for the density of states): 3.8 to 4.0 min each on 16 vCPUs (AMD EPYC).", "Of these, the runs added for the analysis of the shells (methods run: r²SCAN) used 61 vCPU-minutes.", "Of these, the runs added for the analysis of the band edges (methods run: r²SCAN) used 65 vCPU-minutes.", "A calculation may also rest on runs that weren't added for it."]}}